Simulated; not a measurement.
{"formula": "Sc3Sb2Se", "space_group": "Immm", "property": "Bader charges", "method": {"name": "r²SCAN, with Bader's analysis of the density", "program": "our DFT code", "known_error": "In our tests on over 100 crystals, our DFT code's and VASP's mean charges of an element differed by 0.01 e in the median, and by about 0.3 e at most, in perchlorates, where our DFT code's match a calculation with all the electrons."}, "notes": ["A Bader charge is not an oxidation state: in a salt it's usually smaller, and in an alloy it also counts how the atoms share the space.", "Our own script averages the atoms' charges, and gives any maximum of the density on a bond between two like atoms of a non-metal or metalloid to those atoms.", "Electrons between the atoms, as in an electride, count as an atom's unless the density has a maximum there.", "The values leave out spin–orbit coupling."], "structure": {"cell": {"a": 4.049, "b": 5.772, "c": 12.207}, "sites": [["Sc", "2a", 0, 0, 0], ["Sc", "4i", 0, 0, 0.3406], ["Sb", "4j", 0.5, 0, 0.1691], ["Se", "2d", 0.5, 0, 0.5]], "relaxed_in": "r²SCAN", "starting_structure": "a calculated one from the Alexandria database"}, "values": {"mean_charges_e": {"Sc": 1.6, "Sb": -1.65, "Se": -1.48}, "mean_basin_volumes_Å3": {"Sc": 12.1, "Sb": 37.5, "Se": 31.5}}, "ground_state": {"method": "r²SCAN", "program": "our DFT code", "energy_above_hull_meV_per_atom": 20, "magnetic_order": "none"}, "run_times": {"this_property": ["Our DFT code, r²SCAN single point with Bader charges (6 atoms, 576 k-points): 19 s on 4 vCPUs (AMD EPYC)."]}}